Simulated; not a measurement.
{"formula": "Sc4Pd5Cu", "space_group": "P4/mmm", "property": "plasma frequency and Fermi velocity", "method": {"name": "r²SCAN", "program": "The DFT code and BoltzTraP2 26.3.1", "known_error": "In our tests on 28 metals, its plasma frequencies missed the measured ones by 13% in the median and were mostly too high, most of all in the magnets Fe and FeSn, at 1.7 and 2.6 times the measured."}, "notes": ["BoltzTraP2 interpolated the bands from 795 irreducible k-points. The sums over the Fermi surface are at 300 K, without spin–orbit coupling. The plasma frequency is Drude's, unscreened. All electrons are taken to have one mean free path λ, which isn't calculated. Correlations that make electrons heavier are left out."], "structure": {"cell": {"a": 3.295, "c": 15.532}, "sites": [["Sc", "2g", 0, 0, 0.1064], ["Sc", "2g", 0, 0, 0.3186], ["Pd", "1c", 0.5, 0.5, 0], ["Pd", "2h", 0.5, 0.5, 0.2112], ["Pd", "2h", 0.5, 0.5, 0.4123], ["Cu", "1b", 0, 0, 0.5]], "relaxed_in": "r²SCAN", "starting_structure": "a calculated one from the Alexandria database"}, "values": {"plasma_frequency_eV": 5.5, "rms_fermi_velocity_1e5_m_per_s": 6.03, "resistivity_times_mean_free_path_1e-16_ohm_m2": 10.2, "lowest_plasma_frequency_eV": 5.41, "highest_plasma_frequency_eV": 5.54, "resistivity_times_mean_free_path_along_best_axis_1e-16_ohm_m2": 9.89, "resistivity_times_mean_free_path_along_worst_axis_1e-16_ohm_m2": 10.4}, "ground_state": {"method": "r²SCAN", "program": "dft", "energy_above_hull_meV_per_atom": 37, "magnetic_order": "none"}, "notes_on_the_results": {"notes": ["The plasma frequency is 5.54 eV in the ab plane and 5.41 along c, with a root mean square of 5.50. On their own k-mesh, these sums have 0.54 states per eV and atom at the Fermi level.", "The resistivity times λ is 10.4 × 10⁻¹⁶ Ω m² in the ab plane and 9.89 along c, with a harmonic mean of 10.2."]}, "run_times": {"this_property": ["r²SCAN single point with band energies (10 atoms, 288 k-points, bands at 56 k-points): 22 s on 4 vCPUs (AMD EPYC).", "r²SCAN single point with band energies, 6 runs (10 atoms, 288 k-points): from 12 s (bands at 128 k-points) to 24 s (bands at 795 k-points) on 16 vCPUs (AMD EPYC), summing to 1.9 min.", "BoltzTraP2, band interpolation and Boltzmann transport, 4 runs (10 atoms, 8 bands): from 6 s (128 irreducible k-points) to 11 s (795 irreducible k-points) on 4 vCPUs (AMD EPYC), summing to 31 s.", "Together these used 33 vCPU-minutes."]}}